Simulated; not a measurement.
{"property": "capture of carriers at a defect's level", "host": "wurtzite GaN", "formula": "GaN", "space_group": "P6_3mc", "defect": "Cd on a site of Ga next to a vacancy of Ga", "symbol": "Cd_Ga–v_Ga", "level": "(0/-1)", "method": "Every value is calculated by DFT, and not measured, in our plane-wave PAW DFT code. Each is under its method's name: the screened hybrid HSE06; DD-r²SCAN, which is r²SCAN with a share of 1/ε∞ = 0.184 of unscreened exact exchange; the middle-range hybrid HISS; or plain r²SCAN, whose gap is too narrow. The cell has 156 sites, on r²SCAN's lattice, with one mean-value k-point and smooth cutoffs centred on 480 eV (HSE06 and HISS) and 510 eV (DD-r²SCAN and r²SCAN). Each charge's start came from a search of many sites, shapes and spins in r²SCAN and HSE06, on an earlier build. HSE06 relaxed those starts. To find two states that a downhill path joins, one charge's structure is then given the other charge and relaxed. Each method relaxed both states at those spins, and followed each along the line through the minima, with closed shells kept unpolarised. Lower electronic states were searched for at both minima's structures, and not at the other points. The points take a looser SCF tolerance than the default, which moved a test's energy by under 0.2 meV. Where the carrier leaves its orbital on the defect, the difference of the two curves is extended as a straight line. Levels have Kumagai and Oba's correction (Phys. Rev. B 89, 195205), and count from that method's own band edges. The ions beyond the cell are added, as a second vibration that a point charge displaces, to the relaxation energies, Huang–Rhys factors, light, barriers and cross-sections. Cross-sections follow Alkauskas, Yan and Van de Walle (Phys. Rev. B 90, 075202), on each method's anharmonic curves. All take HSE06's electron–phonon coupling with the bands within 26 meV of the edge, uncorrected for the cell's charge, and a point charge's Sommerfeld factor at HSE06's harmonic mean mass. That analysis is by our own code. There is no spin–orbit coupling, dispersion term, vibrational entropy or narrowing of the gap by vibrations.", "lab_check": {"result": "This kind missed most of the marks that were set before it was compared with measurements. Only its levels passed. The figures are HSE06's, mostly for Si, Ge and GaN, and no gate oxide or silicon nitride was checked.", "levels": "Passed in HSE06 and DD-r²SCAN, and missed in the other two. 55 of 57 were found, and missed by 0.13 eV on average (10% of the gap), and by up to 0.67. DD-r²SCAN's missed by 0.13, HISS's by 0.18 and r²SCAN's by 0.28. Differences within a host missed by 0.14 eV, which is 90% of their mean size, though those over 0.2 eV had the right sign in 93% of pairs. The only three in oxides (Ga₂O₃ and ZnO) were all about 0.4 eV too shallow (34 to 71% of their depth). HSE06's gaps of GaN and AlN are 8% too narrow, and the other hybrids' 5 to 16% too wide. Oxides' gaps may be further off.", "relaxation_energies": "Missed. 20 were too large by 0.17 eV on average (53% of the measured mean), as an offset and not a factor, and the other hybrids' were larger still. In GaN about 0.07 eV of that comes from how the measured ones are defined. Changes within a host were good to 28%, and those over 0.1 eV had the right sign in 96% of pairs. Ten phonon energies were 37% too low, largely as they leave out the ions beyond the cell.", "light": "Missed. All 16 energies were too low, by 0.45 eV on average (17%; DD-r²SCAN's missed by 12% and HISS's by 11%) and by up to 1.3 in ZnO, though changes over 0.2 eV within a host all had the right sign. Ten widths in GaN were within 11% on average, but their order was unreliable.", "cross_sections": "Missed badly. 30 of 44 got a value. The 16 that release under three times their relaxation energy were off by a median factor of 10, and by up to 10⁵. The other 14 were off by a median factor of about 6,000, and by up to 10¹⁰ or more, nearly all too low, as were all 7 at attractive centres.", "barriers": "Missed. The cross-sections' own had a value for only 11, which missed by 0.02 eV on average, or as much as their size. Of the 16 classical barriers on the curves, 8 were under 0.1 eV, and the rest were 0.12 to 2.3 eV. So a high barrier or a small cross-section here doesn't show that the real capture is slow."}, "known_error": "A random sample, of 69 levels of 25 defects, was repeated in HSE06 in a cell about twice as large, at one k-point. In gaps over 2 eV the levels moved by 0.3% of the gap on average, the relaxation energies by 1.5% of their mean and the barriers by 5% of theirs. In narrower gaps those were 1.3%, 7% and 27%, the last mostly in a few cases. Cross-sections typically moved under twofold, but at worst by over 10⁵ (in Ge). By the later, fuller set of those repeats, about one in nine distances between the minima, and one in seven Huang–Rhys factors, moved by 10% or more. Searching 26 crossings in all coordinates changed their barriers by about 20% of their mean, and lowered 5 by over 0.1 eV. In a small cell, VASP's HSE06 repeated 172 sums of the two relaxation energies to 0.3% of their mean in the wider gaps, and to 0.5% in the narrower. In one more it ended in another electronic state, and was 55% higher. A barrier that rests on an extended curve is rough. Searching 61 defects again, with three times the random moves, found a lower state at 7 of their 183 stable charges (4%).", "definitions": "Q is the mass-weighted distance along the straight line from the higher charge's minimum (x = 0) to the lower's (x = 1). A charge's relaxation energy is its energy at the other's structure above its own minimum. Its phonon energy is from the cell's curvature along Q about that minimum, and its Huang–Rhys factor counts the phonons in its relaxation. A barrier on the curves is the least classical energy at which the two states meet, with the carrier at its band's edge. Tunnelling or a crossing off the line can make a real activation energy far lower, and a repulsive centre's field adds to it. Marcus's is (released − λ)²/4λ, for the mean relaxation energy λ, where the two are within twofold. A capture is inverted if it releases more than the final charge's relaxation energy. Light's energies are vertical ones, between the level and that band's edge. They're given where they lie in the gap and both charges keep the carrier on the defect, and don't show that it glows. A width is at half height, for a Gaussian. It takes one vibration along the line for all those in the cell, and so is narrower than they would give wherever soft and stiff ones both take part. A cross-section is for direct capture by many phonons alone, into one final structure, and is the coefficient over √(3kT/m), with the density-of-states mass. It leaves out capture through excited or hydrogen-like states, other vibrations, Auger capture and light, so a real one can be far larger. The carrier is taken to be in its band, though many oxides trap holes by themselves. A host's atom between the sites, with an empty site beside it, has sometimes just swung aside by about 1 Å, with its bonds whole. A small v is a vacancy.", "notes_with_values_in_HSE06_unless_they_name_another_method": ["Some of these results are doubtful; see the notes after them."], "band_gap_eV": {"HSE06": 3.21, "DD-r²SCAN": 3.69, "HISS": 4.06, "r²SCAN": 2.36}, "level_above_valence_band_eV": {"HSE06": 1.05, "DD-r²SCAN": 1.36, "HISS": 1.56, "r²SCAN": 0.45}, "distance_between_the_minima_u½Å": {"HSE06": 1.74, "DD-r²SCAN": 1.8, "HISS": 1.88, "r²SCAN": 1.26}, "longest_move_of_an_atom_Å": {"HSE06": 0.17, "DD-r²SCAN": 0.17, "HISS": 0.15, "r²SCAN": 0.1}, "part_of_each_relaxation_energy_from_ions_beyond_the_cell_eV": 0.14, "states": [{"charge": 0, "net_spin_μB": 2, "structure_in_HSE06": "One Cd lies on a 4-fold site of Ga, with 4 N at 2.13 to 2.19 Å. A 4-fold site of Ga is empty, 3.10 Å from the Cd.", "relaxation_energy_eV": {"HSE06": 0.53, "DD-r²SCAN": 0.59, "HISS": 0.7, "r²SCAN": 0.31}, "phonon_energy_meV": {"HSE06": 33, "DD-r²SCAN": 34, "HISS": 36, "r²SCAN": 30}, "Huang_Rhys_factor": {"HSE06": 13.0, "DD-r²SCAN": 15.0, "HISS": 17.0, "r²SCAN": 7.0}}, {"charge": -1, "net_spin_μB": 3, "structure_in_HSE06": "One Cd lies on a 4-fold site of Ga, with 4 N at 2.12 to 2.19 Å. A 4-fold site of Ga is empty, 3.10 Å from the Cd.", "relaxation_energy_eV": {"r²SCAN": 0.3}, "phonon_energy_meV": {"HSE06": 30, "DD-r²SCAN": 33, "HISS": 37, "r²SCAN": 29}, "Huang_Rhys_factor": {"HSE06": 10.0, "DD-r²SCAN": 12.0, "HISS": 15.0, "r²SCAN": 7.1}}], "electron_capture": {"reaction": "Cd_Ga–v_Ga(0) + e⁻ → Cd_Ga–v_Ga(-1)", "centre": "neutral", "energy_released_eV": {"HSE06": 2.16, "DD-r²SCAN": 2.33, "HISS": 2.5, "r²SCAN": 1.91}, "barrier_rests_on_an_extended_curve_in": "HSE06, DD-r²SCAN and HISS", "barrier_on_the_curves_eV": {"HSE06": "1.0 to 2.1, by whether the extension is straight or follows the carrier's eigenvalue, whose 1.0 is usually the nearer", "DD-r²SCAN": "1.1 to 2.0, by whether the extension is straight or follows the carrier's eigenvalue, whose 1.1 is usually the nearer", "HISS": "1.0 to 1.3, by whether the extension is straight or follows the carrier's eigenvalue, whose 1.0 is usually the nearer", "r²SCAN": "over 2.5"}, "Marcus's_barrier_eV": {"HSE06": 1.54, "DD-r²SCAN": 1.52, "HISS": 1.23, "r²SCAN": 2.11}, "emitted_light_eV": {"HSE06": 1.75, "DD-r²SCAN": 1.86, "HISS": 1.85, "r²SCAN": 1.61}, "its_width_at_0_K_eV": {"r²SCAN": 0.31}, "absorbed_light_that_frees_the_carrier_eV": {"HSE06": 2.69, "DD-r²SCAN": 2.92, "HISS": 3.2, "r²SCAN": 2.22}, "no_cross_section": "No usable electron–phonon coupling was obtained."}, "hole_capture": {"reaction": "Cd_Ga–v_Ga(-1) + h⁺ → Cd_Ga–v_Ga(0)", "centre": "attractive", "energy_released_eV": {"HSE06": 1.05, "DD-r²SCAN": 1.36, "HISS": 1.56, "r²SCAN": 0.45}, "barrier_rests_on_an_extended_curve_in": "HSE06, DD-r²SCAN, HISS and r²SCAN", "barrier_on_the_curves_eV": {"r²SCAN": 0.02}, "Marcus's_barrier_eV": {"HSE06": 0.18, "DD-r²SCAN": 0.32, "HISS": 0.29, "r²SCAN": 0.02}, "emitted_light_eV": {"HSE06": 0.53, "DD-r²SCAN": 0.77, "HISS": 0.86, "r²SCAN": 0.14}, "its_width_at_0_K_eV": {"HSE06": 0.38, "DD-r²SCAN": 0.4, "HISS": 0.43}, "absorbed_light_that_frees_the_carrier_eV": {"HSE06": 1.46, "DD-r²SCAN": 1.83, "HISS": 2.21, "r²SCAN": 0.76}, "no_cross_section": "No usable electron–phonon coupling was obtained."}, "agreement_between_methods": {"the_level_lies": {"in the gap's lower half": "HSE06, DD-r²SCAN, HISS and r²SCAN"}, "the_electron's_capture_is": {"inverted": "HSE06, DD-r²SCAN, HISS and r²SCAN"}, "the_hole's_capture_is": {"inverted": "HSE06, DD-r²SCAN, HISS and r²SCAN"}, "range_of_λ_among_the_hybrids_as_percent_of_its_mean": 37}, "atoms_in_HSE06": {"orbital_that_takes_the_carrier": "By Löwdin's projections at x = 0.5 and one k-point, which can make like atoms differ, it has 77% on N5 (mostly p), and 3% on the half of the atoms that is furthest from the defect.", "bonds_and_near_distances_that_change_most_Å_from_0_to_-1": ["N7–N5 3.610 → 3.460", "N5–N6 3.612 → 3.462", "N1–N5 3.324 → 3.205", "N5–Ga2 1.941 → 1.882", "N5–Ga1 1.941 → 1.882", "N5–Ga3 1.941 → 1.885", "Ga3–N10 1.960 → 1.995", "Ga2–N9 1.951 → 1.985", "Ga1–N8 1.950 → 1.984"], "shortest_distances_between_a_vacancy's_neighbours_Å": ["N–N 3.32 → 3.20 (3.18 in the perfect crystal)", "N–N 3.61 → 3.46 (3.18 in the perfect crystal)", "N–N 3.61 → 3.46 (3.18 in the perfect crystal)", "N–N 3.60 → 3.59 (3.18 in the perfect crystal)", "N–N 3.61 → 3.60 (3.18 in the perfect crystal)", "N–N 3.64 → 3.62 (3.18 in the perfect crystal)"], "columns": "atom | place at x = 0, in Å from the defect's middle | move to x = 1, in Å | moments at x = 0 and 1, in μB | Bader charges likewise", "nearest_atoms": ["Cd1 | -0.76 0.44 -1.28 | 0.00 0.00 0.00 | 0.04 0.04 | 1.03 1.03", "N1 | -1.01 0.58 0.84 | 0.00 0.00 -0.01 | 0.75 0.73 | -1.19 -1.21", "N2 | 0.98 -0.56 -2.04 | 0.00 0.00 0.00 | 0.02 0.01 | -1.64 -1.64", "N3 | -2.58 -0.53 -2.01 | 0.00 0.00 -0.01 | 0.02 0.01 | -1.65 -1.66", "N4 | -0.82 2.50 -2.01 | 0.00 0.00 0.00 | 0.02 0.01 | -1.65 -1.66", "N5 | 0.75 -0.43 3.48 | 0.01 0.00 -0.17 | -0.74 0.19 | -1.22 -1.58", "N6 | 0.76 -2.54 0.55 | 0.00 0.01 0.00 | 0.77 0.73 | -1.21 -1.24", "N7 | 2.58 0.61 0.55 | -0.01 -0.01 0.01 | 0.76 0.73 | -1.22 -1.24", "Ga1 | 0.75 -2.33 3.87 | 0.00 0.09 -0.04 | -0.02 0.01 | 1.70 1.69", "Ga2 | 2.40 0.51 3.88 | -0.08 -0.05 -0.04 | -0.02 0.01 | 1.70 1.69", "Ga3 | -0.90 0.52 3.87 | 0.08 -0.05 -0.04 | -0.02 0.01 | 1.70 1.69", "N8 | 0.76 -2.28 5.82 | 0.00 -0.01 0.00 | -0.04 0.01 | -1.68 -1.69", "N9 | 2.36 0.49 5.83 | 0.01 0.00 0.00 | -0.03 0.01 | -1.68 -1.69", "N10 | -0.84 0.48 5.83 | 0.00 0.00 0.00 | -0.04 0.01 | -1.68 -1.69"]}, "curves_in_HSE06": {"columns": "x | Q in u½Å | the cell's energy in eV above its own minimum, of Cd_Ga–v_Ga(0) | of Cd_Ga–v_Ga(-1). Brackets mark a point that the curve leaves out, as one charge's electrons are changing their state there or before it, and a dash one that wasn't obtained.", "points": ["-2.59 | -4.49 | 2.591 | (3.443)", "-1.89 | -3.28 | 1.395 | (2.134)", "-1.23 | -2.14 | 0.599 | (1.220)", "-0.60 | -1.04 | 0.141 | (0.618)", "0.00 | 0.00 | 0.000 | (0.265)", "0.25 | 0.43 | 0.025 | 0.159", "0.50 | 0.87 | 0.097 | 0.075", "0.75 | 1.30 | 0.217 | 0.020", "1.00 | 1.74 | 0.382 | 0.000", "1.67 | 2.90 | (0.949) | 0.160", "2.29 | 3.97 | – | 0.610", "2.93 | 5.09 | – | 1.401", "3.62 | 6.28 | – | 2.598"]}, "host_crystal": {"primitive_cell_Å": ["3.1839 0.0000 0.0000", "-1.5920 2.7574 0.0000", "0.0000 0.0000 5.1846"], "supercell_matrix": [[3, -1, 1], [-2, -3, 2], [1, -2, -2]], "nearest_image_Å": 12.6, "means_over_directions_in_r²SCAN": {"optical_permittivity": 5.43, "static_permittivity": 9.95, "mean_longitudinal_optical_phonon_meV": 91}, "masses_of_one_band_and_valley_in_HSE06": {"electron": {"density_of_states": 0.2, "harmonic_mean": 0.2}, "hole": {"density_of_states": 1.4, "harmonic_mean": 0.51}}}, "notes_on_the_results": {"notes_with_values_in_HSE06_unless_they_name_another_method": ["This Cd_Ga–v_Ga(0) lies 0.66 eV above the lowest that was found at that charge, which has a net spin of 0 μB against this one's 2. The level between the two charges' lowest states is at 1.71 eV from the valence band's edge.", "The search for starts, in HSE06 or r²SCAN, met a state a little under its own lowest Cd_Ga–v_Ga(0), at this charge or another, in which the host had rearranged further or another defect had formed. That state wasn't taken as a start.", "Cd_Ga–v_Ga(0) has opposed moments, and may be a broken-symmetry stand-in for its true spin state.", "In the search for starts Cd_Ga–v_Ga(-1) had another spin within 0.1 eV, so its spin is undecided.", "One carrier changes the net spin by only 1 μB, so no single capture joins the two charges' lowest states.", "In HSE06, DD-r²SCAN and HISS Cd_Ga–v_Ga(-1) changes its electronic state on the way to the conduction band, probably as its remaining hole hops to the carrier's atom. Its curve is extended from before that change."]}, "run_times": ["HSE06 relaxation and search for lower electronic states in our DFT code, 4 runs (155 atoms): 22 to 36 s each on one H100.", "HSE06 in our DFT code: both charges' relaxations, the points of both curves, and the searches for lower electronic states (155 atoms): 229 s on one H100.", "HSE06 relaxation of the perfect supercell, and band edges in the primitive cell, in our DFT code (156 atoms): 19 s on one H200.", "HSE06 electron–phonon couplings with the band edges in our DFT code (155 atoms): 92 s on one H100.", "DD-r²SCAN in our DFT code: both charges' relaxations, the points of both curves, and the searches for lower electronic states (155 atoms): 300 s on one H100.", "DD-r²SCAN relaxation of the perfect supercell, and band edges in the primitive cell, in our DFT code (156 atoms): 17 s on one H200.", "HISS in our DFT code: both charges' relaxations, the points of both curves, and the searches for lower electronic states (155 atoms): 289 s on one H100.", "HISS relaxation of the perfect supercell, and band edges in the primitive cell, in our DFT code (156 atoms): 28 s on one H200.", "r²SCAN in our DFT code: both charges' relaxations, the points of both curves, and the searches for lower electronic states (155 atoms): 1,169 s on 32 vCPUs (AMD EPYC 9755).", "r²SCAN relaxation of the perfect supercell, and band edges in the primitive cell, in our DFT code (156 atoms): 12 s on one H200."]}